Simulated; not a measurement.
{"material": "amorphous SiO₂/largely crystalline HfO₂ with an oxide layer of 75% Dy and 25% Ce", "family": "dipole layers between amorphous silica and largely crystalline hafnia", "design": {"dopant": "Ce", "codopant": "Dy", "share": 75}, "added_cations_1e14_per_cm2": {"Ce": 1.81, "Dy": 5.44}, "method": "Learned potentials made this structure. NEP89 quenched the two films, and PET-MAD relaxed them, and then, with every mass set to 25 u, melted the middle of the stack at 5000 K, held it at 3200 K for 4.5 ps, cooled it to 1400 K in 9 ps and then to 100 K, and relaxed it. r²SCAN in our DFT code at 500 eV (PAW, Γ point, dipole correction) then relaxed it for up to 12 steps, towards 0.12 eV/Å. Atoms tagged 0 stayed where the potentials put them, and those tagged 2 moved as one body. The undoped stacks' and crystalline oxides' values were calculated beforehand in our DFT code, with the same PAW files. A threshold shift is the vacuum step of a blank, which is the same stack with a layer of HfO₂, less this stack's. The learned potential is poor for open 4f shells, so it melted Y in place of Dy, and only the DFT relaxation tells the two apart. There Dy is trivalent, with its 4f electrons held in the core, so their levels are left out of the gap.", "check_against_measurements": "This method missed its check: for six elements, differences between mean shifts were 0.32 V off, where 0.25 was allowed and predicting no change gives 0.44. That supports a large change's direction, and not its size. The other quantities are unchecked. No measured shift was compared for Ce. Measured with Dy alone, in other stacks: about −0.25 V from a 1 nm cap, of which an unknown share reached the interface (Van Elshocht et al., Journal of Vacuum Science and Technology B 27, 209, 2009).", "limits": "There is no silicon channel, gate metal or fixed charge, and the layer was put at the interface by hand. The potentials have no explicit long-range electrostatics. PET-MAD's energies favour large dipoles more than r²SCAN's do, so it probably exaggerates differences between layers. The slab's free faces can set its gap. The melt's height is fixed by an assumed volume for each oxide, which the added thickness mostly repeats.", "note": "This is one small glass. Its step scatters from glass to glass by 0.6 to 1.2 V, depending on the layer, so only the mean of many is a prediction. A state's shares are as our DFT code divides it among the atoms, and another division would give other shares.", "caution": "Some of these results are doubtful; see the notes after them.", "zero_of_the_shifts": "The blank only adds HfO₂ to HfO₂, which should shift nothing, yet its vacuum step lies 0.26 ± 0.05 V from that of the stack with no layer, for an unknown cause. So the zero of these shifts is unsure by about that much, and those from the blank were mostly more negative than the measured ones.", "threshold_shift_of_all_cells_V": {"mean": -0.515, "standard_error": 0.065, "cells": 123, "mean_from_the_stack_with_no_layer": -0.246}, "r2SCAN": {"vacuum_step_hafnia_less_silica_eV": -0.07, "slab_gap_eV": 1.405, "highest_filled_state_shares": {"O": 0.95, "Si": 0.0, "Hf": 0.05, "Ce": 0.0, "Dy": 0.0}, "lowest_empty_state_shares": {"O": 0.03, "Si": 0.0, "Hf": 0.0, "Ce": 0.97, "Dy": 0.0}, "threshold_shift_V": -0.929, "largest_force_left_eV_per_angstrom": 0.251, "dopants": {"Ce": {"effective_coordination_number": 3.65, "oxygen_bond_angstrom": 2.126, "share_of_its_oxygens_on_Si": 0.12, "share_of_its_oxygens_on_Hf": 0.75}, "Dy": {"effective_coordination_number": 5.42, "oxygen_bond_angstrom": 2.266, "share_of_its_oxygens_on_Si": 0.46, "share_of_its_oxygens_on_Hf": 0.58}}, "Si_O_Si_bridges": 42, "oxygens_on_one_Si": 12, "O_O_bonds": 0}, "structure_from_the_learned_potentials": {"cell_angstrom": [10.5, 10.5, 30.0], "elements": "O O Si Si Si Si O Si O O O Si O O O O O O O O Si Si Si Si O O O O O O O Si O O O O O O Si O Si O O O Si Si Si Si O O Si Si Si O O O Si O O O O O O Si Si Si O O O O O O Hf O O O Hf O Hf O O Hf Hf O Hf O O O O Hf O Hf Hf O O O O O O O O O O O O O O O O Hf O O Hf Hf O Hf O O O O Hf Hf Hf O Hf Hf Hf Hf O O O O O O Hf O O O O Hf Hf O O Hf Ce O O O O Ce Dy O O Dy O O Dy O O O Dy O Dy O Dy", "tags": "010000111110011101010010010000100010011011011011111011111011000100110000112111222221222122211122112221212111111212222112121212211211222112112121111111111111111111111", "positions_angstrom": [[1.488, 1.186, 7.262], [3.41, 0.999, 10.609], [5.208, 3.607, 6.606], [2.001, 6.512, 8.827], [0.108, 1.765, 7.957], [2.524, 10.424, 7.036], [1.171, 0.606, 11.982], [3.507, 10.498, 17.097], [3.257, 0.748, 13.347], [5.876, 7.4, 11.459], [6.011, 7.103, 16.811], [10.142, 4.735, 8.257], [2.964, 9.984, 8.555], [7.54, 9.346, 11.254], [5.056, 9.655, 10.445], [1.642, 7.305, 16.489], [0.076, 7.246, 5.463], [10.134, 0.583, 17.596], [6.92, 10.474, 6.475], [3.522, 6.653, 12.399], [5.449, 0.636, 6.809], [6.545, 5.991, 6.748], [4.928, 6.147, 11.786], [3.738, 6.014, 6.471], [5.057, 3.62, 8.223], [6.473, 3.644, 10.197], [7.717, 6.801, 5.992], [5.443, 2.107, 6.13], [2.614, 6.814, 5.639], [1.752, 9.341, 6.105], [2.135, 7.158, 10.268], [5.653, 4.68, 9.286], [9.348, 0.839, 7.448], [1.266, 7.563, 7.831], [2.248, 4.759, 17.15], [9.539, 5.99, 7.436], [3.376, 6.123, 8.056], [5.329, 3.249, 14.538], [9.587, 4.031, 11.189], [9.103, 8.836, 6.578], [5.987, 8.996, 11.606], [0.598, 1.746, 9.468], [10.342, 3.314, 7.476], [7.605, 1.336, 10.175], [7.095, 2.552, 11.167], [9.23, 7.217, 6.392], [2.759, 0.24, 11.935], [5.548, 4.866, 14.478], [4.674, 5.37, 10.382], [9.3, 4.308, 9.616], [0.154, 1.225, 10.905], [4.172, 0.146, 9.434], [2.34, 7.586, 11.809], [8.183, 3.603, 11.934], [10.291, 5.268, 11.878], [10.326, 2.637, 11.614], [10.387, 6.304, 13.147], [7.96, 9.428, 8.672], [4.339, 9.087, 17.323], [9.676, 10.483, 10.587], [6.523, 4.466, 6.18], [3.907, 4.44, 6.043], [3.986, 0.092, 6.289], [8.145, 10.28, 10.1], [1.427, 7.761, 6.214], [8.323, 10.082, 7.246], [5.68, 5.264, 12.899], [1.029, 7.396, 12.708], [5.176, 6.732, 6.281], [1.083, 5.178, 8.867], [6.45, 5.825, 8.399], [5.37, 0.556, 8.428], [7.384, 1.128, 20.241], [7.423, 5.21, 18.886], [7.469, 4.243, 22.715], [7.349, 9.374, 16.185], [7.656, 6.873, 20.353], [9.082, 5.321, 20.854], [7.47, 8.024, 24.094], [0.474, 6.777, 22.512], [3.969, 4.249, 22.724], [5.72, 5.36, 22.998], [3.968, 8.027, 24.1], [8.645, 2.454, 19.401], [5.72, 0.115, 23.006], [0.47, 4.248, 22.724], [9.219, 1.478, 24.486], [0.478, 9.115, 19.186], [2.218, 1.483, 24.494], [3.969, 2.779, 24.118], [5.72, 1.48, 24.484], [0.622, 7.449, 20.425], [5.471, 4.342, 19.307], [7.258, 0.206, 18.376], [2.22, 9.175, 24.531], [2.219, 3.927, 24.537], [1.864, 2.684, 15.336], [7.986, 7.648, 18.401], [9.216, 3.923, 24.536], [0.472, 9.502, 22.714], [3.962, 1.53, 22.531], [5.718, 5.662, 20.9], [2.218, 6.733, 24.477], [2.499, 8.267, 20.471], [7.468, 1.525, 22.529], [9.527, 2.103, 15.216], [9.672, 9.922, 15.192], [9.217, 7.928, 20.785], [5.948, 2.583, 20.061], [7.748, 6.07, 16.995], [5.838, 8.079, 19.842], [3.957, 6.778, 22.514], [8.402, 0.604, 16.521], [0.471, 8.025, 24.099], [5.722, 9.171, 24.526], [2.22, 0.121, 23.012], [7.47, 9.498, 22.708], [2.204, 5.728, 20.907], [9.373, 7.076, 16.242], [3.968, 9.502, 22.714], [6.385, 8.831, 17.945], [0.469, 2.778, 24.119], [4.022, 1.433, 20.341], [9.221, 6.728, 24.466], [9.415, 4.23, 19.212], [9.219, 5.359, 22.998], [2.219, 5.365, 23.003], [4.092, 7.216, 20.522], [5.596, 0.221, 20.856], [5.722, 3.925, 24.537], [4.24, 5.464, 15.171], [2.252, 0.599, 20.872], [5.718, 6.731, 24.465], [0.471, 1.53, 22.531], [7.469, 2.776, 24.114], [0.463, 6.032, 18.871], [0.71, 3.267, 19.403], [9.218, 9.168, 24.524], [9.343, 4.617, 17.177], [0.483, 5.669, 16.387], [9.221, 0.115, 23.007], [0.338, 5.426, 14.432], [7.468, 6.772, 22.51], [2.122, 4.671, 19.221], [0.355, 0.802, 19.728], [7.066, 5.091, 15.126], [2.033, 10.197, 16.442], [6.469, 1.929, 12.483], [5.953, 9.422, 13.18], [0.921, 1.097, 14.881], [5.299, 0.92, 14.102], [5.367, 4.153, 17.397], [3.918, 6.0, 18.905], [8.096, 8.676, 14.27], [9.124, 0.26, 20.872], [2.81, 9.127, 11.818], [7.868, 3.097, 14.263], [3.465, 0.822, 18.495], [9.002, 7.065, 13.33], [3.595, 3.378, 19.708], [3.812, 3.268, 16.236], [4.272, 1.012, 16.07], [0.233, 8.87, 17.073], [7.089, 1.409, 15.271], [3.78, 6.776, 16.82]]}, "structure_after_r2SCAN": {"cell_angstrom": [10.5, 10.5, 30.0], "elements": "O O Si Si Si Si O Si O O O Si O O O O O O O O Si Si Si Si O O O O O O O Si O O O O O O Si O Si O O O Si Si Si Si O O Si Si Si O O O Si O O O O O O Si Si Si O O O O O O Hf O O O Hf O Hf O O Hf Hf O Hf O O O O Hf O Hf Hf O O O O O O O O O O O O O O O O Hf O O Hf Hf O Hf O O O O Hf Hf Hf O Hf Hf Hf Hf O O O O O O Hf O O O O Hf Hf O O Hf Ce O O O O Ce Dy O O Dy O O Dy O O O Dy O Dy O Dy", "tags": "010000111110011101010010010000100010011011011011111011111011000100110000112111222221222122211122112221212111111212222112121212211211222112112121111111111111111111111", "positions_angstrom": [[1.488, 1.186, 7.262], [3.416, 1.054, 10.557], [5.208, 3.607, 6.606], [2.001, 6.512, 8.827], [0.108, 1.765, 7.957], [2.524, 10.424, 7.036], [1.182, 0.788, 11.992], [2.989, 10.57, 16.938], [3.389, 0.752, 13.264], [5.94, 7.382, 11.429], [5.542, 7.334, 16.397], [10.142, 4.735, 8.257], [2.964, 9.984, 8.555], [7.485, 9.396, 11.227], [4.985, 9.609, 10.432], [1.144, 7.385, 16.282], [0.076, 7.246, 5.463], [9.68, 0.732, 17.469], [6.92, 10.474, 6.475], [3.53, 6.839, 12.295], [5.449, 0.636, 6.809], [6.545, 5.991, 6.748], [4.866, 6.211, 11.663], [3.738, 6.014, 6.471], [5.057, 3.62, 8.223], [6.312, 3.606, 10.288], [7.717, 6.801, 5.992], [5.443, 2.107, 6.13], [2.614, 6.814, 5.639], [1.752, 9.341, 6.105], [2.062, 7.181, 10.251], [5.653, 4.68, 9.286], [9.348, 0.839, 7.448], [1.266, 7.563, 7.831], [1.672, 4.795, 16.889], [9.539, 5.99, 7.436], [3.376, 6.123, 8.056], [4.839, 3.254, 14.377], [9.493, 4.108, 11.144], [9.103, 8.836, 6.578], [5.958, 8.989, 11.582], [0.597, 1.767, 9.465], [10.342, 3.314, 7.476], [7.572, 1.379, 10.233], [7.056, 2.576, 11.258], [9.23, 7.217, 6.392], [2.763, 0.327, 11.901], [5.07, 4.848, 14.282], [4.613, 5.465, 10.251], [9.226, 4.314, 9.556], [0.116, 1.299, 10.905], [4.172, 0.146, 9.434], [2.26, 7.67, 11.771], [8.093, 3.756, 11.909], [10.219, 5.391, 11.713], [10.203, 2.701, 11.574], [10.199, 6.43, 12.985], [7.96, 9.428, 8.672], [3.762, 9.135, 17.158], [9.661, 10.529, 10.604], [6.523, 4.466, 6.18], [3.907, 4.44, 6.043], [3.986, 0.092, 6.289], [8.124, 10.316, 10.108], [1.427, 7.761, 6.214], [8.323, 10.082, 7.246], [5.445, 5.167, 12.731], [1.001, 7.389, 12.72], [5.176, 6.732, 6.281], [1.083, 5.178, 8.867], [6.45, 5.825, 8.399], [5.37, 0.556, 8.428], [6.792, 1.254, 20.039], [6.818, 5.318, 18.677], [6.851, 4.375, 22.485], [6.544, 9.85, 15.818], [7.048, 7.016, 20.129], [8.506, 5.46, 20.603], [6.851, 8.156, 23.864], [-0.144, 6.909, 22.283], [3.351, 4.38, 22.495], [5.102, 5.491, 22.769], [3.349, 8.158, 23.87], [8.058, 2.567, 19.181], [5.101, 0.247, 22.777], [-0.149, 4.38, 22.495], [8.601, 1.61, 24.257], [-0.114, 9.226, 19.03], [1.6, 1.614, 24.264], [3.351, 2.91, 23.888], [5.101, 1.612, 24.255], [0.006, 7.534, 20.221], [4.85, 4.501, 19.082], [6.795, 0.237, 18.227], [1.601, 9.307, 24.301], [1.601, 4.059, 24.308], [1.449, 2.659, 14.955], [7.376, 7.775, 18.143], [8.597, 4.055, 24.306], [-0.146, 9.634, 22.485], [3.343, 1.661, 22.302], [5.089, 5.798, 20.657], [1.6, 6.864, 24.248], [1.868, 8.377, 20.31], [6.85, 1.657, 22.299], [9.181, 2.05, 14.947], [9.134, 9.923, 15.183], [8.597, 8.055, 20.548], [5.35, 2.7, 19.721], [7.139, 6.148, 16.818], [5.234, 8.216, 19.564], [3.339, 6.91, 22.284], [7.944, 0.76, 16.419], [-0.147, 8.157, 23.869], [5.103, 9.303, 24.296], [1.601, 0.253, 22.782], [6.851, 9.63, 22.478], [1.549, 5.832, 20.671], [8.744, 7.196, 15.999], [3.349, 9.634, 22.485], [5.815, 8.986, 17.68], [-0.149, 2.91, 23.889], [3.44, 1.578, 20.132], [8.602, 6.86, 24.236], [8.823, 4.328, 18.983], [8.601, 5.49, 22.768], [1.601, 5.497, 22.773], [3.482, 7.377, 20.296], [4.997, 0.364, 20.627], [5.104, 4.056, 24.307], [3.716, 5.497, 14.831], [1.662, 0.737, 20.661], [5.099, 6.863, 24.235], [-0.147, 1.662, 22.302], [6.851, 2.908, 23.885], [-0.125, 6.162, 18.566], [0.117, 3.403, 19.186], [8.6, 9.3, 24.294], [8.755, 4.698, 16.923], [-0.04, 5.779, 16.251], [8.602, 0.247, 22.778], [-0.149, 5.479, 14.295], [6.849, 6.903, 22.281], [1.536, 4.791, 18.984], [-0.219, 0.934, 19.586], [6.537, 5.206, 15.004], [1.532, 10.278, 16.242], [6.571, 1.966, 12.656], [5.845, 9.406, 13.138], [0.483, 1.059, 14.618], [5.284, 0.864, 14.307], [4.656, 4.551, 17.15], [3.269, 6.158, 18.696], [7.71, 8.475, 14.375], [8.516, 0.389, 20.666], [2.614, 9.23, 11.72], [7.645, 3.364, 14.258], [2.871, 0.882, 18.331], [8.886, 7.308, 13.057], [3.001, 3.508, 19.465], [3.288, 3.307, 15.963], [3.838, 1.086, 15.992], [-0.222, 8.974, 16.931], [6.711, 2.07, 15.654], [3.317, 6.751, 16.556]]}, "notes_on_the_results": {"known_limit": "Where our DFT code holds a lanthanide's 4f shell in the core, it uses pslibrary's PAW files with an added f projector. That projector was set by agreement with VASP, so a repeat in VASP isn't wholly independent. "}, "run_times": ["melt and quench of 2 cells with the learned potential PET-MAD, 64 runs (165 atoms): 2,135 to 6,013 s each on 4 vCPUs (AMD EPYC, Intel Xeon).", "r²SCAN relaxation in our DFT code, 128 runs (165 atoms): 300 to 4,334 s each on 16 vCPUs (AMD EPYC, Intel Xeon).", "HSE06 single point in our DFT code, 4 runs (165 atoms): 596 to 1,143 s each on 16 vCPUs (AMD EPYC, Intel Xeon)."]}